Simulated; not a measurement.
{"formula": "HfTaB3", "space_group": "Cmcm", "property": "optical response and colour of a metal", "method": {"name": "r²SCAN", "program": "dft", "known_error": "In our tests on 21 metals, its reflectance near 633 nm missed the measured one by 4 percentage points in the median, but by 19 to 28 in copper, TiN and AuAl₂, and in an earlier test by 38 in VN."}, "notes": ["The spectrum is that of independent particles, without local fields or spin–orbit coupling. The free electrons' damping isn't calculated, but taken as 0.1 eV. The transitions between bands are smeared by 0.1 eV, and their lifetimes, which would smooth peaks and dips, are left out.", "A reflectance is a flat surface's at normal incidence, and the colour is that of its mirror reflection in daylight. They and ε are means over polarisations. The film is free-standing and has that mean ε, and the sunlight is AM1.5G. The sphere is far smaller than the wavelength, and a value for a range is a mean over photon energy.", "The lowest plasmon is taken as the first energy at which ε₁ rises through zero with an ε₂ under 2, or under 5 if that zero is sharp. The strongest peak of energy loss can lie far higher. Over 8 eV ε₁ often grazes zero, so the plasmon can be many eV wide, and another zero could have counted. Its energy hasn't been tested against measurement."], "structure": {"cell": {"a": 3.38, "b": 19.55, "c": 3.148}, "sites": [["Hf", "4c", 0, 0.07, 0.25], ["Ta", "4c", 0, 0.7958, 0.25], ["B", "4c", 0, 0.3835, 0.25], ["B", "4c", 0, 0.4766, 0.25], ["B", "4c", 0, 0.6665, 0.25]], "relaxed_in": "r²SCAN", "starting_structure": "a calculated one from the Alexandria database"}, "values": {"unscreened_plasma_energy_of_free_electrons_eV": 4.27, "least_unscreened_plasma_energy_over_polarisations_eV": 3.95, "polarisation_of_plasmon_and_onset": "along c", "lowest_plasmon_eV": 22.87, "interband_onset_eV": null, "reflectance_percent": {"450 nm": 48, "550 nm": 51, "633 nm": 53, "650 nm": 53}, "permittivity_at_633_nm": {"ε1": 2.6, "ε2": 22}, "interband_ε2": {"0.5 eV": 52, "0.75 eV": 39, "1 eV": 33, "1.25 eV": 28, "1.5 eV": 25, "2 eV": 21, "3 eV": 15, "5 eV": 10}, "colour_CIELAB": {"L*": 77, "a*": 0, "b*": 2, "C*": 2}, "sunlight_absorbed_by_an_opaque_piece_percent": 44, "daylight_through_a_10_nm_film_percent": 23, "width_of_hyperbolic_range_eV": 0.0, "absorption_of_a_small_sphere_in_water_um2_per_um3": {"400 to 700 nm": 13, "700 to 1350 nm": 5.0}, "mean_interband_ε2_from_800_to_2500_nm": 34}, "ground_state": {"method": "r²SCAN", "program": "dft", "energy_above_hull_meV_per_atom": 18, "magnetic_order": "none"}, "notes_on_the_results": {"notes": ["The free electrons' plasma energy is 4.27 eV (4.1 along a, 4.0 along b and 4.7 along c). The plasmon is given for light polarised along c, where the crystal conducts best. That polarisation's ε₁ first rises through zero at 1.64 eV, but with an ε₂ of 21 that is too damped to count as a plasmon. The lowest zero that is sharp, or has little loss, is the plasmon at 22.87 eV.", "For light polarised along c, the ε₂ of the transitions between bands is already over 1 at 0.3 eV, the lowest energy that is looked at, so no onset is given. A clear window, in which it stays under 1 just above the plasmon, is looked for only where the plasmon lies under 5 eV.", "At 633 nm, depending on the polarisation, it reflects 55% along a, 54% along b and 51% along c, a contrast of 4 points.", "The absorption of a small sphere of it in water has no strong, clear peak between 0.5 and 5 eV, but rises to 44 μm² per μm³ by 5 eV. The sphere's plasmon needs ε₁ near −3.5 and a small ε₂.", "From 5.48 eV to 7.98 eV, ε₁ is negative for one polarisation and positive for another, and that is the widest of several such stretches. But to count as hyperbolic it has to be larger in size than ε₂ in both, and no such range is 0.05 eV wide. Within that stretch it comes nearest at 7.13 eV, where ε is −1.2 + 7.7i along a, 1.2 + 8.1i along b and 0.56 + 8.4i along c."]}, "run_times": {"this_property": ["r²SCAN single point with independent-particle optics (10 atoms, 640 k-points, 320-point k-mesh for the optics, 106 bands, k·p interpolation between the k-points): 62 s on 4 vCPUs (AMD EPYC)."]}}